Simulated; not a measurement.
{"formula": "C4H12N4O7Zn", "space_group": "P-1", "property": "band gap", "method": {"name": "HSE06, without phonons or spin–orbit coupling, but for the values that name the coupling", "program": "dft", "known_error": "In our tests on crystals of molecules or rare-gas atoms, HSE06's gap was 2 to 4.6 eV narrower than our G₀W₀'s and 3.8 narrower than one measured band gap, though 0.3 above one edge of absorption."}, "notes": ["The nitrate ion also absorbs light near 4.1 eV, by an excitation within the ion, which a band gap leaves out (in water at 303 nm: Holliman et al., 2017, Sci. Rep. 7, 11105).", "HSE06's band edges were sought on its k-mesh, at points where the ground state's bands lie at or near their edges, and where its own levels pointed to a narrower gap. So a place that symmetry doesn't fix is usually taken from those bands, and is only rough.", "Coordinates of k are in the reciprocal axes of the conventional cell."], "values": {"band_gap_eV": 5.22, "gap_type": "indirect", "valence_top_at": "zone-boundary point k = (0.5, −0.5, 0.5)", "conduction_bottom_at": "zone-boundary point k = (0, 0.5, −0.5)", "least_direct_gap_eV": 5.3, "least_direct_gap_at": "near k = (0.29, 0.43, −0.4)", "band_gap_with_spin_orbit_eV": 5.22}, "structure": {"cell": {"a": 7.812, "b": 7.859, "c": 9.401, "alpha": 105.22, "beta": 101.84, "gamma": 115.42}, "sites": [["Zn", "2i", 0.0954, 0.2417, 0.3764], ["C", "2i", 0.0366, 0.3, 0.0623], ["C", "2i", 0.2577, 0.4243, 0.1687], ["C", "2i", 0.269, 0.9556, 0.9298], ["C", "2i", 0.3226, 0.0708, 0.8254], ["O", "2i", 0.0557, 0.8678, 0.8928], ["O", "2i", 0.1027, 0.4902, 0.6354], ["O", "2i", 0.1373, -0.0068, 0.3387], ["O", "2i", 0.2671, 0.3277, 0.6138], ["O", "2i", 0.2977, 0.5076, 0.8473], ["O", "2i", 0.3387, 0.8727, 0.3274], ["O", "2i", 0.4437, 0.1855, 0.3472], ["N", "2i", 0.201, 0.9281, 0.6573], ["N", "2i", 0.2222, 0.4452, 0.7026], ["N", "2i", 0.2725, 0.4833, 0.3358], ["N", "2i", 0.3107, 0.0177, 0.338], ["H", "2i", 0.0202, 0.2441, 0.9379], ["H", "2i", 0.0368, 0.6085, 0.9197], ["H", "2i", 0.2143, 1.0113, 0.5893], ["H", "2i", 0.2289, 0.5893, 0.3609], ["H", "2i", 0.2607, 0.8386, 0.6232], ["H", "2i", 0.2877, 0.1934, 0.8502], ["H", "2i", 0.3041, 0.8324, 0.9056], ["H", "2i", 0.3377, 0.5587, 0.1437], ["H", "2i", 0.3304, 0.3334, 0.1494], ["H", "2i", 0.3526, 0.0595, 0.0551], ["H", "2i", 0.4213, 0.5564, 0.407], ["H", "2i", 0.4849, 0.1397, 0.8471]], "relaxed_in": "r²SCAN+rVV10", "starting_structure": "a measured one from the Crystallography Open Database"}, "ground_state": {"method": "r²SCAN+rVV10", "program": "dft", "energy_above_hull_meV_per_atom": 434, "band_gap_eV": 3.77, "magnetic_order": "none"}, "notes_on_the_results": {"notes": ["Spin–orbit coupling doesn't change the gap in r²SCAN on this structure, and so is taken not to change HSE06's.", "The remaining notes are on the crystal's structure and ground state.", "Its volume ends 7% smaller than in the measured structure from which it began. The calculation leaves out thermal and zero-point expansion."]}, "run_times": {"this_property": ["HSE06 single point with band energies (56 atoms, 18 k-points, bands at 7 k-points): 54 s on 16 vCPUs (Intel Xeon).", "r²SCAN single point, 2 runs (56 atoms): 5 s (3×3×3 k-mesh) and 43 s (100 k-points) on 16 vCPUs.", "r²SCAN single point with band energies, 3 runs (56 atoms, 3×3×3 k-mesh): from 10 s (bands at 59 k-points) to 16 s (bands at 107 k-points) on 16 vCPUs, summing to 36 s.", "r²SCAN+SOC single point with band energies (56 atoms, 3×3×3 k-mesh, with a search for the band edges over many further k-points): 39 s on 16 vCPUs (Intel Xeon).", "Together these used 47 vCPU-minutes.", "Of these, the runs added for a study of the band edges with spin–orbit coupling (methods run: r²SCAN, r²SCAN+SOC) used 33 vCPU-minutes.", "A calculation may also rest on runs that weren't added for it."]}}